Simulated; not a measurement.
{"formula": "RhIrGaAl", "space_group": "P4mm", "property": "electric field gradients and quadrupole couplings", "method": {"name": "r²SCAN", "program": "dft", "known_error": "These runs use's own PAW data, which differ from the ground state's."}, "notes": ["The gradients are for atoms at rest. Vzz is the tensor's principal value of largest size. A coupling is the size of eQVzz/h, for the isotope's tabulated quadrupole moment Q (Stone, IAEA, INDC(NDS)-0833, 2021).", "Spin–orbit coupling is left out, which can move the gradients at and beside Ir. In our tests it moved some heavy elements' by next to nothing, and Bi's in Bi₂Se₃ by over half."], "caution": "Some of these results are doubtful; see the notes after them.", "structure": {"cell": {"a": 2.998, "c": 5.996}, "sites": [["Rh", "1a", 0, 0, 0], ["Ir", "1a", 0, 0, 0.4969], ["Ga", "1b", 0.5, 0.5, 0.7538], ["Al", "1b", 0.5, 0.5, 0.2467]], "relaxed_in": "r²SCAN", "starting_structure": "a calculated one from the Open Quantum Materials Database"}, "values": {"sites": {"Rh": {"Vzz_1e21_V_per_m2": 0.47, "asymmetry": 0.0}, "Ir": {"Vzz_1e21_V_per_m2": -2.65, "asymmetry": 0.0, "Vzz_axis": "along c", "isotope": "191Ir", "quadrupole_coupling_size_MHz": 52.3, "highest_NQR_line_MHz": 26.2}, "Ga": {"Vzz_1e21_V_per_m2": -0.82, "asymmetry": 0.0, "isotope": "69Ga", "quadrupole_coupling_size_MHz": 3.38, "highest_NQR_line_MHz": 1.69}, "Al": {"Vzz_1e21_V_per_m2": 0.28, "asymmetry": 0.0, "isotope": "27Al", "quadrupole_coupling_size_MHz": 0.981, "highest_NQR_line_MHz": 0.294}}}, "ground_state": {"method": "r²SCAN", "program": "dft", "energy_above_hull_meV_per_atom": 40, "magnetic_order": "none"}, "notes_on_the_results": {"notes": ["By Löwdin's projections in the DFT code, Ir's d orbitals hold 8.17 electrons, and dxy + dx²−y² − (dxz + dyz)/2 − dz² is −0.05, with z along the axis of Vzz. These counts move charge from anions to cations, so they compare only between sites with like neighbours, and to about 0.03 electron. A positive imbalance makes Vzz more positive, but uneven p orbitals, which aren't counted, often outweigh it.", "The gradient at Ir is less sure than the known error says.", "At Rh, Ga and Al, a coarser mesh of k-points may change the gradient by up to a quarter, or by 0.04 × 10²¹ V/m² where it is small."]}, "run_times": {"this_property": ["r²SCAN single point with electric field gradients (4 atoms, 17,576 k-points): 2.4 min on 4 vCPUs (Intel Xeon).", "r²SCAN single point with electric field gradients on a coarser k-mesh as a check (4 atoms, 7,056 k-points): 26 s on 4 vCPUs (Intel Xeon).", "r²SCAN single point (4 atoms, 3,872 k-points): 19 s on 4 vCPUs (AMD EPYC).", "Together these used 13 vCPU-minutes."]}}